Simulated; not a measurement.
{"material": "amorphous SiO₂/largely crystalline HfO₂ with an oxide layer of 50% Lu and 50% P", "family": "dipole layers between amorphous silica and largely crystalline hafnia", "design": {"dopant": "P", "codopant": "Lu", "share": 50}, "added_cations_1e14_per_cm2": {"Lu": 3.63, "P": 3.63}, "method": "Learned potentials made this structure. NEP89 quenched the two films, and PET-MAD relaxed them, and then, with every mass set to 25 u, melted the middle of the stack at 5000 K, held it at 3200 K for 4.5 ps, cooled it to 1400 K in 9 ps and then to 100 K, and relaxed it. r²SCAN at 500 eV (PAW, Γ point, dipole correction) then relaxed it for up to 12 steps, towards 0.12 eV/Å. Atoms tagged 0 stayed where the potentials put them, and those tagged 2 moved as one body. The undoped stacks' and crystalline oxides' values were calculated beforehand in the DFT code, with the same PAW files. A threshold shift is the vacuum step of a blank, which is the same stack with a layer of HfO₂, less this stack's. In trials with P alone, no chain of bonds joined the silica to the hafnia in 3 of 16 cells. The shift of such a cell is that of two separate faces with the oxide between them, and not of a bonded gate stack.", "check_against_measurements": "This method missed its check: for six elements, differences between mean shifts were 0.32 V off, where 0.25 was allowed and predicting no change gives 0.44. That supports a large change's direction, and not its size. The other quantities are unchecked. No measured shift was compared for Lu. No measured shift was compared for P.", "limits": "There is no silicon channel, gate metal or fixed charge, and the layer was put at the interface by hand. The potentials have no explicit long-range electrostatics. PET-MAD's energies favour large dipoles more than r²SCAN's do, so it probably exaggerates differences between layers. The slab's free faces can set its gap. The melt's height is fixed by an assumed volume for each oxide, which the added thickness mostly repeats.", "note": "This is one small glass. Its step scatters from glass to glass by 0.6 to 1.2 V, depending on the layer, so only the mean of many is a prediction. A state's shares are as the DFT code divides it among the atoms, and another division would give other shares.", "zero_of_the_shifts": "The blank only adds HfO₂ to HfO₂, which should shift nothing, yet its vacuum step lies 0.26 ± 0.05 V from that of the stack with no layer, for an unknown cause. So the zero of these shifts is unsure by about that much, and those from the blank were mostly more negative than the measured ones.", "threshold_shift_of_all_cells_V": {"mean": -0.295, "standard_error": 0.094, "cells": 126, "mean_from_the_stack_with_no_layer": -0.034}, "r2SCAN": {"vacuum_step_hafnia_less_silica_eV": -1.446, "slab_gap_eV": 4.132, "highest_filled_state_shares": {"Si": 0.03, "O": 0.94, "Hf": 0.0, "Lu": 0.03, "P": 0.0}, "lowest_empty_state_shares": {"Si": 0.0, "O": 0.42, "Hf": 0.56, "Lu": 0.01, "P": 0.0}, "threshold_shift_V": -0.181, "largest_force_left_eV_per_angstrom": 0.09, "dopants": {"Lu": {"effective_coordination_number": 5.23, "oxygen_bond_angstrom": 2.213, "share_of_its_oxygens_on_Si": 0.22, "share_of_its_oxygens_on_Hf": 0.48}, "P": {"effective_coordination_number": 3.95, "oxygen_bond_angstrom": 1.539, "share_of_its_oxygens_on_Si": 0.19, "share_of_its_oxygens_on_Hf": 0.38}}, "Si_O_Si_bridges": 45, "oxygens_on_one_Si": 6, "O_O_bonds": 0}, "structure_from_the_learned_potentials": {"cell_angstrom": [10.5, 10.5, 30.0], "elements": "Si Si O O Si O O Si O Si Si Si O O O O Si Si O O O O Si O O O O O Si O Si O O O O O Si O Si O Si O O O O O O O O O Si O Si Si Si Si O Si O O O O O Si Si O O O O O O Si O O O O O O Hf O O O O O Hf O O Hf O Hf O O Hf O O O Hf Hf O Hf Hf O O Hf O O O O Hf Hf O Hf Hf Hf O O O O Hf O O O O O O O Hf O Hf Hf O O Hf O O O O Hf Hf Hf O Hf O O O Lu O P O O O O Lu O P O O P O O O O O P O Lu O Lu", "tags": "100111101110010111010010101001011010100111000111111010001110000100111010112212212112222221111121121222211212222121211112221111112122212121211122111111111111111111111111", "positions_angstrom": [[7.134, 2.78, 11.686], [10.06, 7.42, 6.48], [2.42, 7.739, 7.618], [3.592, 7.938, 9.94], [2.71, 1.361, 12.073], [0.737, 3.359, 9.777], [6.236, 5.569, 10.176], [6.4, 3.985, 7.026], [5.454, 9.955, 10.548], [5.086, 10.116, 12.126], [9.152, 3.757, 13.293], [7.18, 6.887, 6.173], [9.618, 8.591, 7.531], [6.421, 10.01, 13.016], [2.889, 2.609, 8.542], [0.717, 9.675, 10.409], [1.116, 3.653, 11.327], [7.65, 4.905, 9.729], [6.654, 5.325, 6.083], [1.387, 5.255, 11.389], [2.307, 5.9, 5.822], [6.117, 7.909, 5.443], [5.108, 4.921, 11.134], [0.992, 3.598, 7.016], [4.05, 4.199, 10.19], [8.722, 7.001, 5.614], [10.232, 7.08, 12.378], [6.251, 1.048, 8.59], [8.091, 9.01, 7.896], [5.797, 3.702, 11.981], [3.432, 8.661, 8.468], [2.527, 0.976, 10.525], [4.273, 0.974, 12.459], [0.709, 1.144, 8.464], [8.689, 6.05, 10.358], [4.889, 4.062, 7.596], [8.732, 6.506, 11.944], [2.571, 5.163, 8.297], [4.986, 8.916, 6.068], [2.133, 7.613, 12.182], [1.586, 0.15, 9.492], [1.699, 0.595, 13.017], [0.806, 8.001, 5.576], [0.138, 6.085, 7.24], [6.625, 2.439, 6.445], [6.501, 10.336, 16.591], [7.06, 1.306, 11.041], [8.012, 3.601, 10.603], [10.369, 3.375, 12.328], [7.666, 7.647, 12.381], [3.651, 7.602, 11.512], [2.778, 10.134, 8.461], [1.191, 6.346, 12.516], [1.266, 2.675, 8.351], [3.678, 4.028, 8.662], [6.469, 0.862, 6.965], [4.356, 6.167, 11.866], [7.677, 9.038, 13.289], [7.952, 2.695, 13.085], [7.447, 4.266, 8.225], [7.717, 10.283, 6.909], [4.834, 8.659, 7.674], [3.55, 8.438, 5.381], [6.705, 0.218, 9.884], [1.484, 5.181, 7.071], [7.299, 7.582, 7.659], [2.403, 2.97, 12.042], [7.811, 9.608, 9.403], [9.062, 9.741, 13.112], [5.354, 0.035, 6.04], [4.264, 8.765, 12.424], [2.321, 7.546, 6.003], [2.486, 7.773, 20.926], [7.942, 0.786, 21.017], [3.64, 4.328, 24.568], [6.085, 7.823, 24.616], [5.391, 4.43, 17.088], [6.405, 6.071, 22.803], [7.522, 0.823, 23.083], [4.971, 6.404, 18.704], [3.684, 6.068, 22.607], [3.508, 1.335, 18.579], [2.673, 9.239, 18.798], [8.938, 9.57, 22.606], [7.522, 4.322, 23.089], [8.892, 7.823, 24.564], [3.638, 0.824, 24.558], [2.273, 7.82, 23.085], [6.08, 0.818, 24.608], [1.018, 4.394, 18.617], [5.02, 7.741, 20.811], [9.74, 1.184, 19.184], [9.089, 9.598, 20.514], [7.654, 6.167, 18.946], [8.886, 0.825, 24.56], [8.078, 9.287, 18.84], [1.088, 7.846, 19.264], [10.186, 6.07, 24.192], [0.546, 9.746, 20.028], [2.273, 4.322, 23.09], [4.938, 9.569, 24.187], [6.404, 2.573, 22.801], [1.158, 9.571, 22.805], [6.427, 4.465, 18.755], [1.397, 2.597, 19.569], [6.084, 4.318, 24.619], [8.16, 2.471, 16.268], [8.932, 2.576, 22.607], [4.935, 6.069, 24.195], [2.27, 0.823, 23.088], [3.683, 2.579, 22.609], [9.052, 5.966, 20.465], [7.525, 7.82, 23.089], [3.388, 2.76, 20.143], [1.154, 6.07, 22.798], [2.727, 0.747, 20.885], [7.433, 2.717, 18.89], [7.694, 7.888, 20.954], [8.769, 2.597, 20.418], [8.89, 4.328, 24.565], [3.686, 9.568, 22.603], [1.153, 2.571, 22.798], [3.046, 3.943, 18.377], [4.98, 4.178, 20.146], [2.496, 4.47, 20.962], [10.166, 7.648, 20.682], [3.731, 5.472, 17.294], [5.237, 9.608, 19.058], [10.185, 9.57, 24.194], [3.808, 6.034, 20.471], [0.835, 7.819, 24.615], [0.829, 0.823, 24.617], [4.935, 2.571, 24.194], [2.368, 6.236, 18.864], [0.833, 4.319, 24.615], [7.687, 4.37, 20.949], [3.642, 7.822, 24.557], [3.799, 9.382, 20.508], [10.184, 2.572, 24.192], [6.458, 7.966, 19.305], [10.312, 6.21, 18.623], [1.412, 0.706, 19.003], [6.409, 9.57, 22.795], [8.932, 6.073, 22.607], [10.098, 4.229, 20.17], [0.54, 9.481, 12.568], [10.202, 3.51, 17.307], [9.055, 3.671, 16.281], [0.821, 9.182, 14.983], [6.878, 7.847, 17.099], [1.576, 5.723, 13.979], [0.083, 6.509, 15.736], [3.986, 10.18, 17.359], [8.556, 5.228, 12.93], [1.496, 6.04, 15.529], [1.57, 0.146, 16.949], [1.803, 4.77, 16.38], [6.358, 8.892, 16.065], [0.27, 8.54, 17.42], [7.332, 8.56, 14.874], [9.689, 3.794, 14.84], [2.719, 6.88, 15.942], [8.302, 4.966, 16.606], [0.443, 9.706, 16.328], [4.868, 8.722, 15.865], [8.984, 6.947, 17.093], [9.62, 10.452, 16.394], [8.157, 0.838, 17.641]]}, "structure_after_r2SCAN": {"cell_angstrom": [10.5, 10.5, 30.0], "elements": "Si Si O O Si O O Si O Si Si Si O O O O Si Si O O O O Si O O O O O Si O Si O O O O O Si O Si O Si O O O O O O O O O Si O Si Si Si Si O Si O O O O O Si Si O O O O O O Si O O O O O O Hf O O O O O Hf O O Hf O Hf O O Hf O O O Hf Hf O Hf Hf O O Hf O O O O Hf Hf O Hf Hf Hf O O O O Hf O O O O O O O Hf O Hf Hf O O Hf O O O O Hf Hf Hf O Hf O O O Lu O P O O O O Lu O P O O P O O O O O P O Lu O Lu", "tags": "100111101110010111010010101001011010100111000111111010001110000100111010112212212112222221111121121222211212222121211112221111112122212121211122111111111111111111111111", "positions_angstrom": [[7.098, 2.76, 11.664], [10.06, 7.42, 6.48], [2.42, 7.739, 7.618], [3.606, 7.921, 9.925], [2.683, 1.35, 12.064], [0.704, 3.344, 9.742], [6.248, 5.564, 10.184], [6.4, 3.985, 7.026], [5.42, 9.95, 10.518], [5.063, 10.112, 12.099], [9.13, 3.753, 13.199], [7.18, 6.887, 6.173], [9.618, 8.591, 7.531], [6.407, 9.979, 12.973], [2.889, 2.609, 8.542], [0.717, 9.622, 10.343], [1.12, 3.66, 11.266], [7.646, 4.886, 9.715], [6.654, 5.325, 6.083], [1.414, 5.258, 11.223], [2.307, 5.9, 5.822], [6.117, 7.909, 5.443], [5.11, 4.92, 11.133], [0.992, 3.598, 7.016], [4.057, 4.199, 10.184], [8.722, 7.001, 5.614], [10.228, 7.053, 12.266], [6.251, 1.048, 8.59], [8.091, 9.01, 7.896], [5.778, 3.693, 11.981], [3.432, 8.661, 8.468], [2.499, 0.954, 10.522], [4.249, 0.966, 12.451], [0.709, 1.144, 8.464], [8.725, 6.003, 10.281], [4.889, 4.062, 7.596], [8.729, 6.488, 11.851], [2.571, 5.163, 8.297], [4.986, 8.916, 6.068], [2.129, 7.587, 12.132], [1.574, 0.138, 9.468], [1.68, 0.576, 13.011], [0.806, 8.001, 5.576], [0.138, 6.085, 7.24], [6.625, 2.439, 6.445], [6.402, 10.072, 16.375], [7.032, 1.28, 11.039], [7.977, 3.573, 10.582], [10.346, 3.421, 12.228], [7.656, 7.644, 12.197], [3.655, 7.592, 11.497], [2.778, 10.134, 8.461], [1.18, 6.312, 12.374], [1.266, 2.675, 8.351], [3.678, 4.028, 8.662], [6.469, 0.862, 6.965], [4.364, 6.165, 11.868], [7.674, 8.996, 13.153], [7.942, 2.681, 13.039], [7.447, 4.266, 8.225], [7.717, 10.283, 6.909], [4.834, 8.659, 7.674], [3.55, 8.438, 5.381], [6.688, 0.204, 9.876], [1.484, 5.181, 7.071], [7.299, 7.582, 7.659], [2.378, 2.96, 12.012], [7.8, 9.598, 9.403], [9.046, 9.726, 13.002], [5.354, 0.035, 6.04], [4.229, 8.773, 12.405], [2.321, 7.546, 6.003], [2.426, 7.5, 20.638], [7.856, 0.496, 20.712], [3.57, 4.039, 24.269], [6.016, 7.533, 24.317], [5.327, 4.135, 16.802], [6.335, 5.782, 22.505], [7.452, 0.534, 22.784], [4.932, 6.091, 18.43], [3.615, 5.778, 22.308], [3.466, 1.075, 18.292], [2.612, 8.973, 18.506], [8.869, 9.281, 22.308], [7.453, 4.033, 22.791], [8.823, 7.534, 24.265], [3.569, 0.534, 24.26], [2.204, 7.531, 22.786], [6.011, 0.529, 24.31], [0.982, 4.136, 18.409], [4.958, 7.453, 20.529], [9.682, 0.9, 18.909], [9.021, 9.306, 20.221], [7.59, 5.92, 18.687], [8.817, 0.536, 24.261], [8.054, 8.96, 18.518], [1.04, 7.575, 19.003], [10.117, 5.781, 23.894], [0.483, 9.467, 19.766], [2.204, 4.033, 22.791], [4.869, 9.279, 23.888], [6.334, 2.284, 22.502], [1.089, 9.282, 22.506], [6.392, 4.197, 18.444], [1.35, 2.311, 19.308], [6.014, 4.028, 24.32], [8.17, 2.196, 15.987], [8.863, 2.287, 22.308], [4.866, 5.78, 23.896], [2.201, 0.533, 22.789], [3.614, 2.289, 22.31], [8.994, 5.686, 20.185], [7.456, 7.531, 22.79], [3.345, 2.47, 19.846], [1.085, 5.781, 22.499], [2.672, 0.452, 20.587], [7.364, 2.419, 18.596], [7.626, 7.628, 20.668], [8.697, 2.314, 20.122], [8.821, 4.039, 24.266], [3.617, 9.279, 22.304], [1.084, 2.282, 22.499], [2.992, 3.666, 18.103], [4.928, 3.882, 19.849], [2.427, 4.194, 20.657], [10.104, 7.372, 20.414], [3.674, 5.176, 17.015], [5.172, 9.325, 18.774], [10.116, 9.281, 23.895], [3.759, 5.735, 20.182], [0.766, 7.529, 24.316], [0.76, 0.533, 24.318], [4.866, 2.282, 23.895], [2.327, 5.967, 18.598], [0.764, 4.029, 24.316], [7.618, 4.085, 20.644], [3.573, 7.532, 24.259], [3.736, 9.097, 20.217], [10.115, 2.282, 23.893], [6.377, 7.678, 19.028], [10.259, 5.938, 18.371], [1.341, 0.43, 18.738], [6.34, 9.28, 22.497], [8.863, 5.784, 22.308], [10.04, 3.946, 19.936], [0.537, 9.436, 12.499], [10.152, 3.224, 17.141], [9.022, 3.422, 16.115], [0.808, 8.912, 14.749], [6.741, 7.557, 16.825], [1.526, 5.568, 13.782], [0.004, 6.292, 15.53], [3.939, 9.944, 17.064], [8.528, 5.236, 12.871], [1.421, 5.831, 15.333], [1.505, -0.093, 16.683], [1.716, 4.534, 16.137], [6.284, 8.639, 15.809], [0.221, 8.297, 17.17], [7.35, 8.372, 14.688], [9.692, 3.704, 14.725], [2.646, 6.66, 15.757], [8.214, 4.671, 16.509], [0.393, 9.452, 16.081], [4.814, 8.485, 15.511], [8.9, 6.727, 16.874], [9.562, 10.177, 16.105], [8.098, 0.561, 17.372]]}, "run_times": ["melt and quench of 2 cells with the learned potential PET-MAD, 64 runs (168 atoms): 2,691 to 5,800 s each on 4 vCPUs (AMD EPYC, Intel Xeon).", "r²SCAN relaxation, 128 runs (168 atoms): 142 to 1,393 s each on 16 vCPUs (AMD EPYC, Intel Xeon).", "HSE06 single point, 4 runs (168 atoms): 432 to 876 s each on 16 vCPUs (AMD EPYC, Intel Xeon)."]}